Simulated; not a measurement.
{"formula": "NbV2In", "space_group": "P4/mmm", "property": "plasma frequency and Fermi velocity", "method": {"name": "r²SCAN", "program": "The DFT code and BoltzTraP2 26.3.1", "known_error": "In our tests on 28 metals, its plasma frequencies missed the measured ones by 13% in the median and were mostly too high, most of all in the magnets Fe and FeSn, at 1.7 and 2.6 times the measured."}, "notes": ["BoltzTraP2 interpolated the bands from 6525 irreducible k-points. The sums over the Fermi surface are at 300 K, without spin–orbit coupling. The plasma frequency is Drude's, unscreened. All electrons are taken to have one mean free path λ, which isn't calculated. Correlations that make electrons heavier are left out.", "These are the figures of the magnetic order that is given, and can change much with that order.", "The remaining notes are on the crystal's structure and ground state.", "r²SCAN can give a metal moments that are too large, or that the real one lacks, and can choose the wrong order.", "r²SCAN's large moments on V made several metals' volumes over 5% too large in our tests."], "caution": "The crystal's structure or ground state is in some doubt; see the notes after the results.", "values": {"plasma_frequency_eV": 2.22, "rms_fermi_velocity_1e5_m_per_s": 2.76, "resistivity_times_mean_free_path_1e-16_ohm_m2": 30.3, "lowest_plasma_frequency_eV": 1.47, "highest_plasma_frequency_eV": 2.51, "resistivity_times_mean_free_path_along_best_axis_1e-16_ohm_m2": 24.2, "resistivity_times_mean_free_path_along_worst_axis_1e-16_ohm_m2": 61.0}, "structure": {"cell": {"a": 3.292, "c": 6.357}, "sites": [["Nb", "1a", 0, 0, 0], ["V", "2h", 0.5, 0.5, 0.2218], ["In", "1b", 0, 0, 0.5]], "relaxed_in": "r²SCAN", "starting_structure": "a calculated one from the Alexandria database"}, "ground_state": {"method": "r²SCAN", "program": "dft", "energy_above_hull_meV_per_atom": 53, "magnetic_order": "antiferromagnetic"}, "notes_on_the_results": {"notes": ["The plasma frequency is 2.51 eV in the ab plane and 1.47 along c, with a root mean square of 2.22. On their own k-mesh, these sums have 0.43 states per eV and atom at the Fermi level.", "The resistivity times λ is 24.2 × 10⁻¹⁶ Ω m² in the ab plane and 61.0 along c, with a harmonic mean of 30.3.", "The remaining notes are on the crystal's structure and ground state.", "The crystal lies 53 meV per atom above another structure of this formula, one from our own calculations in space group Fm-3m."]}, "run_times": {"this_property": ["r²SCAN single point with band energies, 19 runs (8 atoms, 640 k-points, spin-polarised): from 13 s (bands at 320 k-points) to 52 s (bands at 932 k-points) on 16 vCPUs, summing to 7.6 min.", "BoltzTraP2, band interpolation and Boltzmann transport, 5 runs (8 atoms, 12 bands): from 3 s (60 irreducible k-points) to 53 s (2,370 irreducible k-points) on 4 vCPUs (AMD EPYC), summing to 75 s.", "BoltzTraP2, band interpolation and Boltzmann transport (8 atoms, 12 bands, 6,525 irreducible k-points): 3.8 min on 32 vCPUs (AMD EPYC).", "Together these used 4.1 vCPU-hours."]}}